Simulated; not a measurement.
{"formula": "HIO3", "space_group": "P2_12_12_1", "property": "Raman spectrum", "method": {"name": "harmonic modes at Γ, from force constants by displacements in r²SCAN+rVV10, and Born charges and Raman tensors by perturbation theory in r²SCAN, with Placzek's formula for a powder's areas at 532 nm and 300 K, off resonance", "program": "The DFT code, with our own scripts for the modes, their symmetries and their areas", "known_error": "In our tests on 40 insulators, half of 110 measured Raman lines were met within 1.4%, and nine in ten within 7%; the line of largest area was the one that is measured strongest in 8 of 10 crystals (whose spectra we took from memory), and no efficiency was set against a measured one."}, "notes": ["Strongest means of largest area. Widths aren't calculated, and a narrow line may stand taller.", "Only a few kinds of bond are examined in naming a mode's motion, so it may also stretch others.", "Stability away from Γ wasn't calculated.", "The values leave out spin–orbit coupling.", "The remaining notes are on the crystal's structure and ground state.", "The gap in r²SCAN+rVV10 is typically 20 to 30% too narrow, by our tests.", "With spin–orbit coupling a gap in r²SCAN+rVV10 is usually too narrow, so it needn't be nearer the real one than the gap without."], "caution": "Some of these results are doubtful; see the notes after them.", "values": {"lines_allowed_by_symmetry": 57, "strongest_line_cm-1": 758, "strongest_line_percent_of_area": 21, "strongest_line_efficiency_1e-9_per_cm_per_sr": 1200, "total_efficiency_1e-9_per_cm_per_sr": 5700, "lines": [{"frequency_cm-1": 66, "symmetry": "A", "area_percent_of_strongest": 20, "kinetic_energy_and_motion": "I 79%, O 20%; shifts HIO₃ groups"}, {"frequency_cm-1": 80, "symmetry": "B1", "area_percent_of_strongest": 21, "kinetic_energy_and_motion": "I 80%, O 20%; shifts HIO₃ groups"}, {"frequency_cm-1": 95, "symmetry": "A", "area_percent_of_strongest": 3, "kinetic_energy_and_motion": "I 67%, O 33%; shifts HIO₃ groups"}, {"frequency_cm-1": 106, "symmetry": "B3", "area_percent_of_strongest": 3, "kinetic_energy_and_motion": "I 78%, O 21%; shifts HIO₃ groups"}, {"frequency_cm-1": 107, "symmetry": "B1", "area_percent_of_strongest": "<1", "kinetic_energy_and_motion": "I 70%, O 29%; shifts HIO₃ groups"}, {"frequency_cm-1": 127, "symmetry": "B3", "area_percent_of_strongest": 3, "kinetic_energy_and_motion": "I 60%, O 40%; shifts HIO₃ groups"}, {"frequency_cm-1": 130, "symmetry": "B2", "area_percent_of_strongest": 5, "kinetic_energy_and_motion": "I 73%, O 27%; shifts HIO₃ groups"}, {"frequency_cm-1": 132, "symmetry": "A", "area_percent_of_strongest": 5, "kinetic_energy_and_motion": "O 75%, I 25%; turns HIO₃ groups"}, {"frequency_cm-1": 139, "symmetry": "B2", "area_percent_of_strongest": 13, "kinetic_energy_and_motion": "I 54%, O 46%; shifts HIO₃ groups"}, {"frequency_cm-1": 151, "symmetry": "A", "area_percent_of_strongest": 3, "kinetic_energy_and_motion": "I 59%, O 41%"}, {"frequency_cm-1": 167, "symmetry": "B1", "area_percent_of_strongest": "<1", "kinetic_energy_and_motion": "O 88%; turns HIO₃ groups"}, {"frequency_cm-1": 167, "symmetry": "B3", "area_percent_of_strongest": "<1", "kinetic_energy_and_motion": "O 89%; turns HIO₃ groups"}, {"frequency_cm-1": 168, "symmetry": "B2", "area_percent_of_strongest": "<1", "kinetic_energy_and_motion": "O 60%, I 40%; turns HIO₃ groups"}, {"frequency_cm-1": 181, "symmetry": "A", "area_percent_of_strongest": 2, "kinetic_energy_and_motion": "O 88%; turns HIO₃ groups"}, {"frequency_cm-1": 185, "symmetry": "B1", "area_percent_of_strongest": "<1", "kinetic_energy_and_motion": "O 91%; turns HIO₃ groups"}, {"frequency_cm-1": 191, "symmetry": "B3", "area_percent_of_strongest": 1, "kinetic_energy_and_motion": "O 91%; turns HIO₃ groups"}, {"frequency_cm-1": 210, "symmetry": "B2", "area_percent_of_strongest": "<1", "kinetic_energy_and_motion": "O 93%; turns HIO₃ groups"}, {"frequency_cm-1": 214, "symmetry": "A", "area_percent_of_strongest": 12, "kinetic_energy_and_motion": "O 88%; turns HIO₃ groups"}, {"frequency_cm-1": 236, "symmetry": "B3", "area_percent_of_strongest": 6, "kinetic_energy_and_motion": "O 85%; turns HIO₃ groups"}, {"frequency_cm-1": 238, "symmetry": "B2", "area_percent_of_strongest": 1, "kinetic_energy_and_motion": "O 93%; turns HIO₃ groups"}, {"frequency_cm-1": 242, "symmetry": "B1", "area_percent_of_strongest": "<1", "kinetic_energy_and_motion": "O 85%; turns HIO₃ groups"}, {"frequency_cm-1": 298, "symmetry": "A", "area_percent_of_strongest": 8, "kinetic_energy_and_motion": "O 90%; bends HIO₃ groups"}, {"frequency_cm-1": 299, "symmetry": "B2", "area_percent_of_strongest": "<1", "kinetic_energy_and_motion": "O 86%; bends HIO₃ groups"}, {"frequency_cm-1": 316, "symmetry": "B3", "area_percent_of_strongest": 1, "kinetic_energy_and_motion": "O 82%, I 17%; bends HIO₃ groups"}, {"frequency_cm-1": 317, "symmetry": "A", "area_percent_of_strongest": 5, "kinetic_energy_and_motion": "O 93%; bends HIO₃ groups"}, {"frequency_cm-1": 322, "symmetry": "B1", "area_percent_of_strongest": 2, "kinetic_energy_and_motion": "O 87%; bends HIO₃ groups"}, {"frequency_cm-1": 329, "symmetry": "A", "area_percent_of_strongest": 29, "kinetic_energy_and_motion": "O 89%; bends HIO₃ groups"}, {"frequency_cm-1": 340, "symmetry": "B3", "area_percent_of_strongest": 12, "kinetic_energy_and_motion": "O 91%; bends HIO₃ groups"}, {"frequency_cm-1": 341, "symmetry": "B2", "area_percent_of_strongest": 4, "kinetic_energy_and_motion": "O 91%; bends HIO₃ groups"}, {"frequency_cm-1": 350, "symmetry": "B2", "area_percent_of_strongest": 4, "kinetic_energy_and_motion": "O 94%; bends HIO₃ groups"}, {"frequency_cm-1": 370, "symmetry": "B1", "area_percent_of_strongest": 4, "kinetic_energy_and_motion": "O 92%; bends HIO₃ groups"}, {"frequency_cm-1": 382, "symmetry": "B3", "area_percent_of_strongest": 4, "kinetic_energy_and_motion": "O 93%; bends HIO₃ groups"}, {"frequency_cm-1": 389, "symmetry": "B1", "area_percent_of_strongest": 14, "kinetic_energy_and_motion": "O 94%; bends HIO₃ groups"}, {"frequency_cm-1": 599, "symmetry": "B2", "area_percent_of_strongest": 3, "kinetic_energy_and_motion": "O 62%, H 33%; stretches I–O"}, {"frequency_cm-1": 601, "symmetry": "A", "area_percent_of_strongest": 29, "kinetic_energy_and_motion": "O 61%, H 31%; stretches I–O"}, {"frequency_cm-1": 602, "symmetry": "B1", "area_percent_of_strongest": 7, "kinetic_energy_and_motion": "O 81%; stretches I–O"}, {"frequency_cm-1": 610, "symmetry": "B3", "area_percent_of_strongest": 2, "kinetic_energy_and_motion": "O 51%, H 43%"}, {"frequency_cm-1": 624, "symmetry": "B1", "area_percent_of_strongest": 2, "kinetic_energy_and_motion": "H 86%; bends HIO₃ groups"}, {"frequency_cm-1": 634, "symmetry": "B2", "area_percent_of_strongest": 1, "kinetic_energy_and_motion": "H 58%, O 36%; bends HIO₃ groups"}, {"frequency_cm-1": 642, "symmetry": "A", "area_percent_of_strongest": 12, "kinetic_energy_and_motion": "H 66%, O 31%; bends HIO₃ groups"}, {"frequency_cm-1": 655, "symmetry": "B3", "area_percent_of_strongest": 1, "kinetic_energy_and_motion": "H 49%, O 46%"}, {"frequency_cm-1": 686, "symmetry": "A", "area_percent_of_strongest": 88, "kinetic_energy_and_motion": "O 89%; stretches I–O"}, {"frequency_cm-1": 688, "symmetry": "B2", "area_percent_of_strongest": 7, "kinetic_energy_and_motion": "O 86%; stretches I–O"}, {"frequency_cm-1": 700, "symmetry": "B1", "area_percent_of_strongest": 6, "kinetic_energy_and_motion": "O 89%; stretches I–O antisymmetrically"}, {"frequency_cm-1": 750, "symmetry": "B3", "area_percent_of_strongest": 5, "kinetic_energy_and_motion": "O 86%; stretches I–O"}, {"frequency_cm-1": 758, "symmetry": "A", "area_percent_of_strongest": 100, "kinetic_energy_and_motion": "O 90%; stretches I–O"}, {"frequency_cm-1": 783, "symmetry": "B3", "area_percent_of_strongest": 1, "kinetic_energy_and_motion": "O 87%; stretches I–O"}, {"frequency_cm-1": 788, "symmetry": "B1", "area_percent_of_strongest": "<1", "kinetic_energy_and_motion": "O 92%; stretches I–O symmetrically"}, {"frequency_cm-1": 831, "symmetry": "B2", "area_percent_of_strongest": 3, "kinetic_energy_and_motion": "O 87%; stretches I–O"}, {"frequency_cm-1": 1195, "symmetry": "A", "area_percent_of_strongest": "<1", "kinetic_energy_and_motion": "H 95%; bends HIO₃ groups"}, {"frequency_cm-1": 1196, "symmetry": "B2", "area_percent_of_strongest": "<1", "kinetic_energy_and_motion": "H 95%; bends HIO₃ groups"}, {"frequency_cm-1": 1198, "symmetry": "B1", "area_percent_of_strongest": "<1", "kinetic_energy_and_motion": "H 94%; bends HIO₃ groups"}, {"frequency_cm-1": 1198, "symmetry": "B3", "area_percent_of_strongest": "<1", "kinetic_energy_and_motion": "H 94%; bends HIO₃ groups"}, {"frequency_cm-1": 3117, "symmetry": "A", "area_percent_of_strongest": 7, "kinetic_energy_and_motion": "H 94%; stretches O–H"}, {"frequency_cm-1": 3121, "symmetry": "B2", "area_percent_of_strongest": "<1", "kinetic_energy_and_motion": "H 94%; stretches O–H"}, {"frequency_cm-1": 3150, "symmetry": "B3", "area_percent_of_strongest": 2, "kinetic_energy_and_motion": "H 94%; stretches O–H"}, {"frequency_cm-1": 3150, "symmetry": "B1", "area_percent_of_strongest": 2, "kinetic_energy_and_motion": "H 94%; stretches O–H"}], "optical_modes_by_where_symmetry_allows_them": {"Raman": "15A", "Raman and infrared": "14B1 + 14B2 + 14B3"}, "mean_electronic_permittivity": 4.08}, "structure": {"cell": {"a": 5.449, "b": 5.782, "c": 7.587}, "sites": [["H", "4a", 0.2411, 0.1755, 0.3678], ["I", "4a", 0.2102, 0.5916, 0.338], ["O", "4a", 0.0724, 0.9748, 0.2566], ["O", "4a", 0.1, 0.6657, 0.5538], ["O", "4a", 0.16, 0.6968, 0.9203]], "relaxed_in": "r²SCAN+rVV10", "starting_structure": "a measured one, of the deuterated compound, from the Crystallography Open Database"}, "ground_state": {"method": "r²SCAN+rVV10", "program": "dft", "energy_above_hull_meV_per_atom": 0, "magnetic_order": "none"}, "notes_on_the_results": {"notes": ["The line at 686 cm⁻¹ is 88% as strong as the strongest, so a small error could make them change places.", "In the vibration at 758 cm⁻¹, with the largest move of an atom taken as 0.1 Å, the first-order changes of length include 0.00 to +0.11 Å for I–O (1.80 to 1.92 Å long, and changing most at 1.80).", "For the three strongest lines, the sites with at least 15% of the kinetic energy are: O2 (89%) in the A line at 758 cm⁻¹; O1 (89%) in the A line at 686 cm⁻¹; O2 (45%), O3 (24%) and O1 (21%) in the A line at 329 cm⁻¹. An element's sites are numbered in the structure's order.", "Polar modes are given at their transverse frequencies, with only the Raman area that is scattered within about 15 cm⁻¹ of those. Their longitudinal and oblique waves scatter at other frequencies, up to 3182 cm⁻¹, and are left out of the lines, the total and the shares.", "The remaining notes are on the crystal's structure and ground state.", "Its volume ends 5% smaller than in the measured structure from which it began. The calculation leaves out thermal and zero-point expansion."]}, "run_times": {"this_property": ["r²SCAN+rVV10 finite-difference Γ-point phonons with their ground state (20 atoms, 36 k-points): 81 s on 16 vCPUs (AMD EPYC).", "r²SCAN DFPT permittivity and Born charges with their ground state (20 atoms, 36 k-points, further k-points of its own for the field's response): 17 s on 16 vCPUs (AMD EPYC).", "r²SCAN DFPT Raman tensors and χ⁽²⁾ with their ground state (20 atoms, 18 k-points, 48-point k-mesh for the density and further k-points of its own for the field's response): 75 s on 16 vCPUs (AMD EPYC).", "Together these used 46 vCPU-minutes."]}}